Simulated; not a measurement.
{"formula": "Cs2RbMgH5", "space_group": "Immm", "property": "band gap", "method": {"name": "HSE06, without phonons or spin–orbit coupling, but for the values that name the coupling", "program": "dft", "known_error": "In our tests on 150 semiconductors to which it gave 1 to 4 eV, HSE06 missed the measured gap by 0.3 eV on average, and was up to about 1 eV too narrow in ionic ones."}, "notes": ["HSE06's band edges were sought on its k-mesh, at points where the ground state's bands lie at or near their edges, and where its own levels pointed to a narrower gap. So a place that symmetry doesn't fix is usually taken from those bands, and is only rough.", "Coordinates of k are in the reciprocal axes of the conventional cell."], "structure": {"cell": {"a": 4.16, "b": 6.463, "c": 14.085}, "sites": [["Cs", "4i", 0, 0, 0.2884], ["Rb", "2b", 0, 0.5, 0.5], ["Mg", "2d", 0.5, 0, 0.5], ["H", "2c", 0.5, 0.5, 0], ["H", "8l", 0, 0.281, 0.1034]], "relaxed_in": "r²SCAN", "starting_structure": "a calculated one from the Alexandria database"}, "values": {"band_gap_eV": 3.09, "gap_type": "indirect", "valence_top_at": "Γ", "conduction_bottom_at": "zone-boundary point k = (0, 0, 1)", "least_direct_gap_eV": 3.35, "least_direct_gap_at": "near k = (0.25, 0, 0)", "band_gap_with_spin_orbit_eV": 3.09}, "ground_state": {"method": "r²SCAN", "program": "dft", "energy_above_hull_meV_per_atom": 34, "band_gap_eV": 2.52, "magnetic_order": "none"}, "notes_on_the_results": {"notes": ["Spin–orbit coupling doesn't change the gap in r²SCAN on this structure, and so is taken not to change HSE06's."]}, "run_times": {"this_property": ["HSE06 single point with band energies (9 atoms, 48 k-points, bands at 5 k-points): 9 s on 16 vCPUs (Intel Xeon).", "r²SCAN+SOC single point with band energies (9 atoms, 48 k-points, with a search for the band edges over many further k-points): 14 s on 16 vCPUs (Intel Xeon).", "Together these used 6.1 vCPU-minutes.", "Of these, the runs added for a study of the band edges with spin–orbit coupling (methods run: r²SCAN+SOC) used 3.7 vCPU-minutes.", "A calculation may also rest on runs that weren't added for it."]}}